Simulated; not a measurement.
{"property": "capture of carriers at a defect's level", "host": "α-quartz SiO₂", "formula": "SiO2", "space_group": "P3_221", "defect": "P on a site of Si next to a vacancy of Si", "symbol": "P_Si–v_Si", "level": "(0/-1)", "method": "Every value is calculated by DFT, and not measured, in our plane-wave PAW DFT code. Each is under its method's name: the screened hybrid HSE06; DD-r²SCAN, which is r²SCAN with a share of 1/ε∞ = 0.417 of unscreened exact exchange; the middle-range hybrid HISS; or plain r²SCAN, whose gap is too narrow. The cell has 144 sites, on r²SCAN's lattice, with one mean-value k-point and smooth cutoffs centred on 510 eV (HSE06 and HISS) and 540 eV (DD-r²SCAN and r²SCAN). Each charge's start came from a search of many sites, shapes and spins in r²SCAN and HSE06, on an earlier build. HSE06 relaxed those starts. To find two states that a downhill path joins, one charge's structure is then given the other charge and relaxed. Each method relaxed both states at those spins, and followed each along the line through the minima, with closed shells kept unpolarised. Lower electronic states were searched for at both minima's structures, and not at the other points. The points take a looser SCF tolerance than the default, which moved a test's energy by under 0.2 meV. Where the carrier leaves its orbital on the defect, the difference of the two curves is extended as a straight line. Levels have Kumagai and Oba's correction (Phys. Rev. B 89, 195205), and count from that method's own band edges. The ions beyond the cell are added, as a second vibration that a point charge displaces, to the relaxation energies, Huang–Rhys factors, light, barriers and cross-sections. Cross-sections follow Alkauskas, Yan and Van de Walle (Phys. Rev. B 90, 075202), on each method's anharmonic curves. All take HSE06's electron–phonon coupling with the bands within 26 meV of the edge, uncorrected for the cell's charge, and a point charge's Sommerfeld factor at HSE06's harmonic mean mass. That analysis is by our own code. There is no spin–orbit coupling, dispersion term, vibrational entropy or narrowing of the gap by vibrations.", "lab_check": {"result": "This kind missed most of the marks that were set before it was compared with measurements. Only its levels passed. The figures are HSE06's, mostly for Si, Ge and GaN, and no gate oxide or silicon nitride was checked.", "levels": "Passed in HSE06 and DD-r²SCAN, and missed in the other two. 55 of 57 were found, and missed by 0.13 eV on average (10% of the gap), and by up to 0.67. DD-r²SCAN's missed by 0.13, HISS's by 0.18 and r²SCAN's by 0.28. Differences within a host missed by 0.14 eV, which is 90% of their mean size, though those over 0.2 eV had the right sign in 93% of pairs. The only three in oxides (Ga₂O₃ and ZnO) were all about 0.4 eV too shallow (34 to 71% of their depth). HSE06's gaps of GaN and AlN are 8% too narrow, and the other hybrids' 5 to 16% too wide. Oxides' gaps may be further off.", "relaxation_energies": "Missed. 20 were too large by 0.17 eV on average (53% of the measured mean), as an offset and not a factor, and the other hybrids' were larger still. In GaN about 0.07 eV of that comes from how the measured ones are defined. Changes within a host were good to 28%, and those over 0.1 eV had the right sign in 96% of pairs. Ten phonon energies were 37% too low, largely as they leave out the ions beyond the cell.", "light": "Missed. All 16 energies were too low, by 0.45 eV on average (17%; DD-r²SCAN's missed by 12% and HISS's by 11%) and by up to 1.3 in ZnO, though changes over 0.2 eV within a host all had the right sign. Ten widths in GaN were within 11% on average, but their order was unreliable.", "cross_sections": "Missed badly. 30 of 44 got a value. The 16 that release under three times their relaxation energy were off by a median factor of 10, and by up to 10⁵. The other 14 were off by a median factor of about 6,000, and by up to 10¹⁰ or more, nearly all too low, as were all 7 at attractive centres.", "barriers": "Missed. The cross-sections' own had a value for only 11, which missed by 0.02 eV on average, or as much as their size. Of the 16 classical barriers on the curves, 8 were under 0.1 eV, and the rest were 0.12 to 2.3 eV. So a high barrier or a small cross-section here doesn't show that the real capture is slow."}, "known_error": "A random sample, of 69 levels of 25 defects, was repeated in HSE06 in a cell about twice as large, at one k-point. In gaps over 2 eV the levels moved by 0.3% of the gap on average, the relaxation energies by 1.5% of their mean and the barriers by 5% of theirs. In narrower gaps those were 1.3%, 7% and 27%, the last mostly in a few cases. Cross-sections typically moved under twofold, but at worst by over 10⁵ (in Ge). By the later, fuller set of those repeats, about one in nine distances between the minima, and one in seven Huang–Rhys factors, moved by 10% or more. Searching 26 crossings in all coordinates changed their barriers by about 20% of their mean, and lowered 5 by over 0.1 eV. In a small cell, VASP's HSE06 repeated 172 sums of the two relaxation energies to 0.3% of their mean in the wider gaps, and to 0.5% in the narrower. In one more it ended in another electronic state, and was 55% higher. A barrier that rests on an extended curve is rough. Searching 61 defects again, with three times the random moves, found a lower state at 7 of their 183 stable charges (4%).", "definitions": "Q is the mass-weighted distance along the straight line from the higher charge's minimum (x = 0) to the lower's (x = 1). A charge's relaxation energy is its energy at the other's structure above its own minimum. Its phonon energy is from the cell's curvature along Q about that minimum, and its Huang–Rhys factor counts the phonons in its relaxation. A barrier on the curves is the least classical energy at which the two states meet, with the carrier at its band's edge. Tunnelling or a crossing off the line can make a real activation energy far lower, and a repulsive centre's field adds to it. Marcus's is (released − λ)²/4λ, for the mean relaxation energy λ, where the two are within twofold. A capture is inverted if it releases more than the final charge's relaxation energy. Light's energies are vertical ones, between the level and that band's edge. They're given where they lie in the gap and both charges keep the carrier on the defect, and don't show that it glows. A width is at half height, for a Gaussian. It takes one vibration along the line for all those in the cell, and so is narrower than they would give wherever soft and stiff ones both take part. A cross-section is for direct capture by many phonons alone, into one final structure, and is the coefficient over √(3kT/m), with the density-of-states mass. It leaves out capture through excited or hydrogen-like states, other vibrations, Auger capture and light, so a real one can be far larger. The carrier is taken to be in its band, though many oxides trap holes by themselves. A host's atom between the sites, with an empty site beside it, has sometimes just swung aside by about 1 Å, with its bonds whole. A small v is a vacancy.", "notes_with_values_in_HSE06_unless_they_name_another_method": ["Some of these results are doubtful; see the notes after them."], "band_gap_eV": {"HSE06": 7.82, "DD-r²SCAN": 10.58, "HISS": 8.97, "r²SCAN": 6.61}, "level_above_valence_band_eV": {"HSE06": 2.07, "DD-r²SCAN": 3.64, "HISS": 2.62, "r²SCAN": 1.79}, "distance_between_the_minima_u½Å": {"HSE06": 2.07, "DD-r²SCAN": 2.07, "HISS": 2.06, "r²SCAN": 6.93}, "longest_move_of_an_atom_Å": {"HSE06": 0.18, "DD-r²SCAN": 0.17, "HISS": 0.17, "r²SCAN": 0.6}, "part_of_each_relaxation_energy_from_ions_beyond_the_cell_eV": 0.33, "states": [{"charge": 0, "net_spin_μB": 1, "structure_in_HSE06": "One O lies between the sites, with 2 Si at 1.60 to 1.62 Å. One Si lies between the sites, with 4 O at 1.60 to 1.64 Å. One O lies between the sites, with 2 Si at 1.60 to 1.63 Å. One O lies between the sites, with 1 O at 1.30 Å and 1 Si at 1.87 Å. One O lies between the sites, with 2 Si at 1.59 to 1.81 Å. One P lies on a 4-fold site of Si, with 4 O at 1.45 to 1.58 Å. One O lies between the sites, with 2 Si at 1.58 to 1.65 Å. A 4-fold site of Si is empty, 1.71 Å from the Si and 2.46 Å from the O. A 2-fold site of O is empty, 1.73 Å from the Si and 1.14 Å from the O. A 2-fold site of O is empty, 6.46 Å from the O, 2.66 Å from the Si and 1.57 Å from the O. A 2-fold site of O is empty, 1.68 Å from the O, 6.30 Å from the Si and 6.37 Å from the O. A 2-fold site of O is empty, 1.08 Å from the O. A 4-fold site of Si is empty, 5.65 Å from the O, 2.75 Å from the Si and 2.44 Å from the O. A 2-fold site of O is empty, 4.10 Å from the O, 4.14 Å from the Si and 3.87 Å from the O.", "relaxation_energy_eV": {"HSE06": 1.07, "DD-r²SCAN": 1.63, "HISS": 1.51, "r²SCAN": 1.05}, "phonon_energy_meV": {"HSE06": 48, "DD-r²SCAN": 52, "HISS": 52, "r²SCAN": 21}, "Huang_Rhys_factor": {"HSE06": 18.0, "DD-r²SCAN": 27.0, "HISS": 25.0, "r²SCAN": 37.0}}, {"charge": -1, "net_spin_μB": 0, "structure_in_HSE06": "One O lies between the sites, with 2 Si at 1.61 to 1.62 Å. One Si lies between the sites, with 4 O at 1.60 to 1.63 Å. One O lies between the sites, with 2 Si at 1.60 to 1.63 Å. One O lies between the sites, with 1 O at 1.44 Å and 1 Si at 1.68 Å. One O lies between the sites, with 2 Si at 1.58 to 1.79 Å. One P lies on a 4-fold site of Si, with 4 O at 1.45 to 1.57 Å. One O lies between the sites, with 2 Si at 1.62 Å. A 4-fold site of Si is empty, 1.71 Å from the Si and 2.46 Å from the O. A 2-fold site of O is empty, 1.72 Å from the Si and 1.13 Å from the O. A 2-fold site of O is empty, 6.44 Å from the O, 2.65 Å from the Si and 1.57 Å from the O. A 2-fold site of O is empty, 1.65 Å from the O, 6.31 Å from the Si and 6.38 Å from the O. A 2-fold site of O is empty, 1.12 Å from the O. A 4-fold site of Si is empty, 5.62 Å from the O, 2.75 Å from the Si and 2.45 Å from the O. A 2-fold site of O is empty, 4.07 Å from the O, 4.14 Å from the Si and 3.89 Å from the O.", "relaxation_energy_eV": {"HSE06": 1.86, "DD-r²SCAN": 2.05, "HISS": 2.0, "r²SCAN": 1.84}, "phonon_energy_meV": {"HSE06": 58, "DD-r²SCAN": 62, "HISS": 62, "r²SCAN": 36}, "Huang_Rhys_factor": {"HSE06": 29.0, "DD-r²SCAN": 30.0, "HISS": 30.0, "r²SCAN": 44.0}}], "electron_capture": {"reaction": "P_Si–v_Si(0) + e⁻ → P_Si–v_Si(-1)", "centre": "neutral", "energy_released_eV": {"HSE06": 5.75, "DD-r²SCAN": 6.94, "HISS": 6.35, "r²SCAN": 4.82}, "barrier_on_the_curves_eV": {"DD-r²SCAN": "over 2.5", "r²SCAN": "over 2.5"}, "Marcus's_barrier_eV": {"HSE06": "over 2.5", "DD-r²SCAN": "over 2.5", "HISS": "over 2.5", "r²SCAN": 1.97}, "emitted_light_eV": {"HSE06": 3.89, "DD-r²SCAN": 4.9, "HISS": 4.35, "r²SCAN": 2.98}, "its_width_at_0_K_eV": {"HSE06": 0.84, "DD-r²SCAN": 0.87, "HISS": 0.86, "r²SCAN": 0.53}, "absorbed_light_that_frees_the_carrier_eV": {"HSE06": 6.82, "DD-r²SCAN": 8.57, "HISS": 7.86, "r²SCAN": 5.86}, "doubts_on_the_cross_section": "In HSE06 the capture releases over three times its relaxation energy, where one vibration gives far too little, and other routes usually take over.", "direct_multiphonon_cross_section_at_300_K_cm²": {"HSE06": "under 1e-24", "DD-r²SCAN": "under 1e-24", "HISS": "under 1e-24"}, "in_HSE06": {"coupling_eV_per_u½Å": 0.0005, "coupling_taken_at": "P_Si–v_Si(-1)", "Sommerfeld_factor_at_300_K": 1.0}}, "hole_capture": {"reaction": "P_Si–v_Si(-1) + h⁺ → P_Si–v_Si(0)", "centre": "attractive", "energy_released_eV": {"HSE06": 2.07, "DD-r²SCAN": 3.64, "HISS": 2.62, "r²SCAN": 1.79}, "barrier_rests_on_an_extended_curve_in": "HSE06, DD-r²SCAN and HISS", "barrier_on_the_curves_eV": {"HSE06": "0.3 to 0.5, by where the extension begins", "r²SCAN": "not found, as the level stops moving"}, "Marcus's_barrier_eV": {"HSE06": 0.06, "DD-r²SCAN": 0.44, "HISS": 0.11, "r²SCAN": 0.02}, "emitted_light_eV": {"HSE06": 1.0, "DD-r²SCAN": 2.01, "HISS": 1.12, "r²SCAN": 0.74}, "its_width_at_0_K_eV": {"HSE06": 0.52}, "absorbed_light_that_frees_the_carrier_eV": {"HSE06": 3.93, "DD-r²SCAN": 5.68, "HISS": 4.63, "r²SCAN": 3.63}, "no_cross_section": "No usable electron–phonon coupling was obtained."}, "agreement_between_methods": {"the_level_lies": {"in the gap's lower half": "HSE06, DD-r²SCAN, HISS and r²SCAN"}, "the_lower_barrier_on_the_curves_is": {"the hole's": "DD-r²SCAN and HISS"}, "the_electron's_capture_is": {"inverted": "HSE06, DD-r²SCAN, HISS and r²SCAN"}, "the_hole's_capture_is": {"inverted": "HSE06, DD-r²SCAN, HISS and r²SCAN"}, "range_of_λ_among_the_hybrids_as_percent_of_its_mean": 22}, "atoms_in_HSE06": {"orbital_that_takes_the_carrier": "By Löwdin's projections at x = 0.5 and one k-point, which can make like atoms differ, it has 40% on O1 (mostly p), 36% on O6 (mostly p) and 5% on O11 (mostly p), and 2% on the half of the atoms that is furthest from the defect.", "bonds_and_near_distances_that_change_most_Å_from_0_to_-1": ["Si4–O1 1.865 → 1.675", "Si6–O6 1.871 → 1.684", "O6–O1 1.303 → 1.437", "O6–O2 3.751 → 3.869", "O6–O9 3.094 → 3.029", "O9–O2 4.093 → 4.149", "O12–Si6 1.588 → 1.625", "Si4–O4 1.583 → 1.616", "Si4–O10 1.587 → 1.617"], "columns": "atom | place at x = 0, in Å from the defect's middle | move to x = 1, in Å | moments at x = 0 and 1, in μB | Bader charges likewise", "nearest_atoms": ["O1 | -0.77 -0.51 1.28 | 0.03 -0.01 -0.04 | 0.47 0.00 | -0.41 -0.83", "O2 | -1.35 2.01 -0.04 | 0.00 0.06 -0.02 | 0.00 0.00 | -1.66 -1.66", "P1 | 1.39 3.53 5.34 | -0.01 -0.01 -0.02 | 0.00 0.00 | 3.90 3.90", "O3 | 4.50 -0.60 1.22 | -0.03 -0.01 0.03 | 0.00 0.00 | -1.68 -1.68", "O4 | 1.94 -0.97 0.57 | -0.04 -0.01 0.01 | 0.00 0.00 | -1.66 -1.67", "Si1 | -2.30 -1.12 -2.40 | 0.00 0.01 0.00 | 0.00 0.00 | 3.35 3.35", "O5 | -2.69 0.20 -1.58 | 0.00 0.01 -0.01 | 0.00 0.00 | -1.67 -1.67", "O6 | -1.70 -1.39 1.50 | -0.08 -0.10 -0.12 | 0.44 0.00 | -0.45 -0.83", "Si2 | 3.46 -0.70 0.01 | -0.05 -0.03 0.04 | 0.00 0.00 | 3.35 3.35", "Si3 | -2.22 1.74 -1.34 | -0.01 0.01 0.00 | 0.00 0.00 | 3.33 3.33", "Si4 | 0.96 -0.94 1.82 | -0.16 0.02 -0.05 | 0.01 0.00 | 3.31 3.33", "O7 | 2.73 3.77 5.85 | -0.01 0.01 -0.01 | 0.00 0.00 | -1.53 -1.53", "Si5 | 5.97 -0.88 1.85 | -0.03 0.00 0.00 | 0.00 0.00 | 3.35 3.35", "O8 | 0.71 4.75 4.68 | -0.03 -0.01 -0.01 | 0.00 0.00 | -1.65 -1.65", "O9 | -1.11 -1.80 -1.51 | 0.02 0.01 -0.05 | 0.00 0.00 | -1.67 -1.67", "O10 | 1.28 0.24 2.82 | 0.00 -0.01 -0.03 | 0.01 0.00 | -1.66 -1.67", "O11 | -1.36 1.89 2.43 | 0.00 0.05 0.01 | 0.01 0.00 | -1.66 -1.67", "Si6 | -3.47 -0.91 1.88 | 0.15 -0.07 -0.04 | 0.01 0.00 | 3.31 3.33", "O12 | -4.42 -0.50 0.67 | 0.04 -0.01 0.02 | 0.00 0.00 | -1.66 -1.67", "O13 | -1.05 4.32 2.70 | -0.02 0.06 -0.03 | 0.00 0.00 | -1.65 -1.65"]}, "curves_in_HSE06": {"columns": "x | Q in u½Å | the cell's energy in eV above its own minimum, of P_Si–v_Si(0) | of P_Si–v_Si(-1). Brackets mark a point that the curve leaves out, as one charge's electrons are changing their state there or before it, and a dash one that wasn't obtained.", "points": ["-1.49 | -3.07 | 2.603 | 8.167", "-1.09 | -2.25 | 1.400 | 5.974", "-0.71 | -1.47 | 0.599 | 4.156", "-0.35 | -0.73 | 0.147 | 2.691", "0.00 | 0.00 | 0.000 | 1.529", "0.25 | 0.52 | 0.071 | 0.887", "0.50 | 1.03 | 0.264 | 0.407", "0.75 | 1.55 | 0.503 | 0.106", "1.00 | 2.07 | 0.741 | 0.000", "1.29 | 2.67 | (1.045) | 0.154", "1.57 | 3.24 | (1.529) | 0.616", "1.85 | 3.81 | – | 1.418", "2.12 | 4.38 | – | 2.621"]}, "host_crystal": {"primitive_cell_Å": ["4.9192 0.0000 0.0000", "-2.4596 4.2602 0.0000", "0.0000 0.0000 5.4160"], "supercell_matrix": [[-2, 1, 0], [-2, -3, 0], [2, 1, 2]], "nearest_image_Å": 13, "means_over_directions_in_r²SCAN": {"optical_permittivity": 2.4, "static_permittivity": 4.5, "mean_longitudinal_optical_phonon_meV": 124}, "masses_of_one_band_and_valley_in_HSE06": {"electron": {"density_of_states": 0.49, "harmonic_mean": 0.49}, "hole": {"density_of_states": 4.2, "harmonic_mean": 3.0}}}, "notes_on_the_results": {"notes_with_values_in_HSE06_unless_they_name_another_method": ["This P_Si–v_Si(0) lies 1.13 eV above the lowest that was found at that charge, and so is metastable. The level between the two charges' lowest states is at 3.20 eV from the valence band's edge.", "In DD-r²SCAN and HISS the carrier changes its orbital on the defect between the minima. The curves keep to one orbital, so barriers beyond that change are less sure.", "In r²SCAN an atom ended over 0.25 Å from its start, so the values are for another structure than HSE06's.", "In r²SCAN the level stops moving along the line before it reaches the valence band. An excited state, which an extended curve may follow, or other motions could still take it there, so this doesn't show that holes are captured slowly.", "In r²SCAN an atom moves by over 0.6 Å, so one straight vibration describes the change only roughly.", "A level that involves a strongly relaxed state can depend on the cell. "]}, "run_times": ["HSE06 relaxation and search for lower electronic states in our DFT code, 4 runs (143 atoms): 20 to 49 s each on one H100.", "HSE06 in our DFT code: both charges' relaxations, the points of both curves, and the searches for lower electronic states (143 atoms): 153 s on one H100.", "HSE06 relaxation of the perfect supercell, and band edges in the primitive cell, in our DFT code (144 atoms): 15 s on one H200.", "HSE06 electron–phonon couplings with the band edges in our DFT code (143 atoms): 109 s on one H100.", "DD-r²SCAN in our DFT code: both charges' relaxations, the points of both curves, and the searches for lower electronic states (143 atoms): 306 s on one H100.", "DD-r²SCAN relaxation of the perfect supercell, and band edges in the primitive cell, in our DFT code (144 atoms): 14 s on one H200.", "HISS in our DFT code: both charges' relaxations, the points of both curves, and the searches for lower electronic states (143 atoms): 203 s on one H100.", "HISS relaxation of the perfect supercell, and band edges in the primitive cell, in our DFT code (144 atoms): 24 s on one H200.", "r²SCAN in our DFT code: both charges' relaxations, the points of both curves, and the searches for lower electronic states (143 atoms): 923 s on 32 vCPUs (AMD EPYC 9755).", "r²SCAN relaxation of the perfect supercell, and band edges in the primitive cell, in our DFT code (144 atoms): 10 s on 32 vCPUs (AMD EPYC)."]}